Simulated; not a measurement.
{"formula": "Ba2InO3Br", "space_group": "P4/nmm", "property": "large polarons", "method": {"name": "r²SCAN, by Fröhlich's model and Feynman's solution of it, from the band masses, the Born charges and the vibrations at Γ", "program": "dft", "known_error": "In our tests on six simple semiconductors and halides, the electrons' coupling lay within 20% of the value that follows from measurements in five (listed by Devreese, arXiv:cond-mat/0004497) and was half of it in CuCl (whose measured phonon we took from memory), and holes, edges of d or f bands and compounds of Pb, Bi or Po weren't tested."}, "notes": ["Spin–orbit coupling is left out. Where an edge is made of the levels of In or Br, other than s levels, it can change that carrier's mass severalfold, and the other values change with the mass.", "Masses are in electron masses, at the polar phonons' energy from each band edge, and α is the Fröhlich coupling. The model leaves out short-range forces, which can trap a carrier whatever its α.", "The remaining notes are on the crystal's structure and ground state.", "The gap in r²SCAN is typically 20 to 30% too narrow, by our tests."], "values": {"electron_frohlich_coupling": 2.47, "electron_polaron_binding_meV": 91, "electron_polaron_mass_m_e": 0.6, "hole_frohlich_coupling": 4.51, "hole_polaron_binding_meV": 171, "hole_polaron_mass_m_e": null, "mean_longitudinal_polar_phonon_meV": 36}, "structure": {"origin_choice": 2, "cell": {"a": 4.26, "c": 15.612}, "sites": [["Ba", "2c", 0.25, 0.25, 0.0912], ["Ba", "2c", 0.25, 0.25, 0.3374], ["In", "2c", 0.25, 0.25, 0.7947], ["O", "2c", 0.25, 0.25, 0.9284], ["O", "4f", 0.75, 0.25, 0.2277], ["Br", "2c", 0.25, 0.25, 0.5779]], "relaxed_in": "r²SCAN", "starting_structure": "a calculated one from the Materials Project"}, "ground_state": {"method": "r²SCAN", "program": "dft", "energy_above_hull_meV_per_atom": 0, "magnetic_order": "none"}, "notes_on_the_results": {"notes": ["ε∞ is 3.97 and ε₀ is 19.7, and 1/ε∞ − 1/ε₀, as a mean over directions, is 0.199. The longitudinal polar modes that screen most lie between 13 and 73 meV. One mean stands for them only roughly.", "Electrons, at Γ: the conductivity mass is 0.36, and α uses ⟨√m⟩² = 0.37. Summed over the polar modes, α is 2.47, and with a mean phonon of 36 meV the length √(ħ/2mω) is 16.9 Å. The polaron is bound by 91.5 meV, and its mass is 0.60.", "Holes, at A: the conductivity mass is 0.98, and α uses ⟨√m⟩² = 1.3, over 2 bands. Summed over the polar modes, α is 4.51, and with a mean phonon of 35 meV the length √(ħ/2mω) is 9.2 Å. The polaron is bound by 171 meV, and its mass is 10. With the band's anisotropy, the coupling is taken to add to the polaron's mass as α = 6.60 would in a round band. The bands' mixing, which is left out, would make the polaron heavier. By direction and band, the masses run from about 0.59 to 13 or more, so one mass stands for them only roughly. The polaron's mass counts as no value, since at so strong a coupling it rises steeply with any error in α, and the carrier may trap itself."]}, "run_times": {"this_property": ["r²SCAN DFPT Γ-point phonons, permittivity and Born charges with their ground state (14 atoms, 50 k-points, further k-points of its own for the field's response): 28 s on 16 vCPUs (AMD EPYC).", "r²SCAN single point with band energies, 2 runs (14 atoms, 32 k-points, bands at 49 k-points): 21 to 27 s each on 4 vCPUs.", "Together these used 11 vCPU-minutes."]}}